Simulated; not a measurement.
{"formula": "K2Ru(SO4)2·6H2O", "space_group": "P2_1/c", "property": "band gap", "method": {"name": "HSE06, without phonons or spin–orbit coupling, but for the values that name the coupling", "program": "dft", "known_error": "In our tests on 13 compounds of Ru, Rh or Os without moments, to which it gave under 2.3 eV, HSE06's gap was always wider than the measured one, by 0.35 eV on average."}, "notes": ["If this gap lies between the filled and the empty d levels of Ru, excitations within that shell can absorb light far below it.", "Coordinates of k are in the reciprocal axes of the conventional cell."], "values": {"band_gap_eV": 4.14, "gap_type": "indirect, but nearly direct", "valence_top_at": "zone-boundary point k = (0.5, 0, 0)", "conduction_bottom_at": "Γ", "least_direct_gap_eV": 4.15, "least_direct_gap_at": "Γ", "band_gap_with_spin_orbit_eV": 4.08}, "structure": {"cell": {"a": 6.142, "b": 12.257, "c": 8.863, "beta": 104.89}, "sites": [["K", "4e", 0.3531, 0.155, 0.6422], ["Ru", "2a", 0, 0, 0], ["H", "4e", 0.0026, 0.1918, 0.8623], ["H", "4e", 0.0683, 0.6028, 0.7692], ["H", "4e", 0.0951, 0.1222, 0.2569], ["H", "4e", 0.3237, 0.0871, 0.2209], ["H", "4e", 0.3314, 0.6478, 0.5283], ["H", "4e", 0.3514, 0.559, 0.4067], ["S", "4e", 0.2714, 0.6318, 0.0843], ["O", "4e", 0.041, 0.1186, 0.832], ["O", "4e", 0.0486, 0.6705, 0.1004], ["O", "4e", 0.1706, 0.1136, 0.1728], ["O", "4e", 0.2441, 0.57, 0.9375], ["O", "4e", 0.3173, 0.5688, 0.508], ["O", "4e", 0.379, 0.5599, 0.2173], ["O", "4e", 0.4217, 0.727, 0.085]], "relaxed_in": "r²SCAN", "starting_structure": "a calculated one from the Materials Project"}, "ground_state": {"method": "r²SCAN", "program": "dft", "energy_above_hull_meV_per_atom": 27, "band_gap_eV": 2.7, "magnetic_order": "none"}, "notes_on_the_results": {"notes": ["The gap with spin–orbit coupling is HSE06's, less the 0.06 eV that the coupling takes from the gap in r²SCAN on this structure."]}, "run_times": {"this_property": ["HSE06 single point with band energies (62 atoms, 20 k-points, bands at 7 k-points): 44 s on 32 vCPUs (AMD EPYC).", "r²SCAN+SOC single point with band energies (62 atoms, 20 k-points, with a search for the band edges over many further k-points): 35 s on 16 vCPUs (AMD EPYC).", "Together these used 33 vCPU-minutes.", "Of these, the runs added for a study of the band edges with spin–orbit coupling (methods run: r²SCAN+SOC) used 9.3 vCPU-minutes.", "A calculation may also rest on runs that weren't added for it."]}}